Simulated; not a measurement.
{"formula": "Gd2Hf2O7", "space_group": "C2/m", "property": "electric field gradients and quadrupole couplings", "method": {"name": "r²SCAN", "program": "dft", "known_error": "In our tests on 74 crystals, none a known magnet or with a U, 83 quadrupole couplings lay typically 10% from the measured ones, but small ones can be far off, and in four salts with nearly degenerate d orbitals Fe's Mössbauer splittings were mostly 1.6 to 3 times too large."}, "notes": ["The gradients are for atoms at rest. Vzz is the tensor's principal value of largest size. A coupling is the size of eQVzz/h, for the isotope's tabulated quadrupole moment Q (Stone, IAEA, INDC(NDS)-0833, 2021). A site's number counts its element's sites in the structure's order.", "Spin–orbit coupling is left out, which can move the gradients at and beside Gd and Hf. In our tests it moved some heavy elements' by next to nothing, and Bi's in Bi₂Se₃ by over half.", "The gradient at Gd is less sure than the known error says: in our tests on three metals, Gd's was 0.4 to 1.6 times the measured one.", "The gradients are those of the magnetic state, whose order, uneven filling of the orbitals or slight distortion can give a site a gradient or an asymmetry that the structure's symmetry forbids. Where it makes a site's atoms differ, the largest is given. An NQR line leaves out the hyperfine field of that order, which would split it.", "The remaining notes are on the crystal's structure and ground state.", "The gap in r²SCAN is typically 20 to 30% too narrow, by our tests.", "r²SCAN can choose the wrong magnetic order, or give one to a crystal that really has none."], "caution": "Some of these results are doubtful; see the notes after them.", "values": {"sites": {"Gd": {"Vzz_1e21_V_per_m2": -14.5, "asymmetry": 0.41, "isotope": "155Gd", "quadrupole_coupling_size_MHz": 444, "highest_NQR_line_MHz": 228}, "Hf": {"Vzz_1e21_V_per_m2": -7.86, "asymmetry": 0.74, "isotope": "177Hf", "quadrupole_coupling_size_MHz": 641, "highest_NQR_line_MHz": 129}, "O1": {"Vzz_1e21_V_per_m2": -0.84, "asymmetry": 0.97, "isotope": "17O", "quadrupole_coupling_size_MHz": 0.521, "highest_NQR_line_MHz": 0.139}, "O2": {"Vzz_1e21_V_per_m2": -0.48, "asymmetry": 0.63, "Vzz_axis": "at 79° to its shortest bond (to Hf)", "isotope": "17O", "quadrupole_coupling_size_MHz": 0.296, "highest_NQR_line_MHz": 0.083}, "O3": {"Vzz_1e21_V_per_m2": 1.37, "asymmetry": 0.36, "Vzz_axis": "at 75° to its shortest bond (to Hf)", "isotope": "17O", "quadrupole_coupling_size_MHz": 0.851, "highest_NQR_line_MHz": 0.249}}}, "structure": {"cell": {"a": 6.945, "b": 9.613, "c": 5.563, "beta": 100.14}, "sites": [["Gd", "4g", 0, 0.3085, 0], ["Hf", "4i", 0.2558, 0, 0.3999], ["O", "2c", 0, 0, 0.5], ["O", "4i", 0.4417, 0, 0.7254], ["O", "8j", 0.2316, 0.1703, 0.202]], "relaxed_in": "r²SCAN", "starting_structure": "a calculated one from the Alexandria database"}, "ground_state": {"method": "r²SCAN", "program": "dft", "energy_above_hull_meV_per_atom": 117, "magnetic_order": "antiferromagnetic"}, "notes_on_the_results": {"notes": ["By Löwdin's projections, O1's p orbital along the axis of Vzz holds 1.64 electrons, and the two across it 1.68 each on average; O2's p orbital along the axis of Vzz holds 1.70 electrons, and the two across it 1.67 each on average; O3's p orbital along the axis of Vzz holds 1.68 electrons, and the two across it 1.66 each on average. These counts move charge from anions to cations, so they compare only between sites with like neighbours, and to about 0.03 electron. In our tests an imbalance of under 0.2 electron followed the gradient poorly.", "Where the asymmetry is near 1, Vzz's sign and axis say little.", "The remaining notes are on the crystal's structure and ground state.", "The crystal lies 117 meV per atom above another structure of this formula, one from the Materials Project in space group Fd-3m."]}, "run_times": {"this_property": ["r²SCAN single point with electric field gradients (11 atoms, 240 k-points, spin-polarised): 38 s on 16 vCPUs (AMD EPYC).", "r²SCAN single point (11 atoms, 240 k-points, spin-polarised): 2.0 min on 16 vCPUs (Intel Xeon).", "Together these used 42 vCPU-minutes."]}}